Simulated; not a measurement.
{"formula": "Al2Si4O11", "space_group": "P-1", "property": "surface energy and band edges", "of": {"face": "(0 0 1)", "termination": "2 O, with O at 0.40 Å beneath it as cut"}, "method": {"name": "r²SCAN+rVV10 on a slab, with HSE06 for the band edges that are marked so", "program": "dft", "known_error": "In our tests on ten faces, ionisation energies were on average 0.4 eV off in HSE06 and 0.8 in r²SCAN, and up to 1.1 and 1.7 too low (MgO), and seven faces' affinities 0.3 and 0.4 eV off on average, and up to 0.9 and 1.2; the surface energy is untested."}, "notes": ["Layers, chains or molecules can stay where the learned potential left them, with forces under the limit, so the outer atoms' moves are unsure.", "The cut breaks no bond between nearest neighbours.", "The slab is bare and stoichiometric. A learned potential (PET-OMat) chose its cut and starting positions, from which r²SCAN+rVV10 relaxed it, with its middle held. A reconstruction may have been missed.", "The remaining notes are on the crystal's structure and ground state.", "The gap in r²SCAN+rVV10 is typically 20 to 30% too narrow, by our tests."], "structure": {"cell": {"a": 5.181, "b": 5.188, "c": 9.363, "alpha": 85.86, "beta": 79.26, "gamma": 61.36}, "sites": [["Al", "2i", 0.1879, 0.1873, -0.0002], ["Si", "2i", 0.2325, 0.5103, 0.7021], ["Si", "2i", 0.4128, 0.137, 0.2993], ["O", "1a", 0, 0, 0], ["O", "2i", 0.0612, 0.2811, 0.3687], ["O", "2i", 0.1163, 0.4895, 0.8749], ["O", "2i", 0.3998, 0.1813, 0.6319], ["O", "2i", 0.4612, 0.6431, 0.6755], ["O", "2i", 0.449, 0.0757, 0.1259]], "relaxed_in": "r²SCAN+rVV10", "starting_structure": "a measured one from the Crystallography Open Database", "slab": {"atoms": 51, "thickness_A": 27.6, "surface_cell": {"a": 5.18, "b": 5.19, "gamma": 61.4}}}, "values": {"surface_energy_J_per_m2": 0.12, "cleavage_energy_meV_per_A2": 15.2, "ionisation_energy_eV": 7.26, "electron_affinity_eV": 2.42, "ionisation_energy_hse06_eV": 8.1, "electron_affinity_hse06_eV": 1.98, "gap_at_face_eV": 4.84, "tensile_surface_stress_averaged_over_directions_N_per_m": -0.2, "outer_atoms_move_out_from_slab_middle_A": {"O": 0.01}}, "ground_state": {"method": "r²SCAN+rVV10", "program": "dft", "energy_above_hull_meV_per_atom": 55, "magnetic_order": "none"}, "run_times": {"this_property": ["The learned potential PET-OMat, first guess at the structure, which DFT may not use (17 atoms): 13 s on 4 vCPUs (AMD EPYC).", "The learned potential PET-OMat, screening and relaxations of candidate slabs, 2 runs: 4.8 min (at most 200 atoms, 1 face) and 12 min (at most 128 atoms, 15 faces) on 16 vCPUs (AMD EPYC).", "r²SCAN+rVV10 relaxation in a fixed cell, 2 runs (16 k-points, cell with vacuum): 46 s (51 atoms, 2 steps) and 53 s (34 atoms, 6 steps) on 16 vCPUs (AMD EPYC).", "r²SCAN+rVV10 single point, 3 runs (cell with vacuum): from 11 s (34 atoms, 16 k-points) to 25 s (51 atoms, 16 k-points) on 16 vCPUs (AMD EPYC), summing to 47 s.", "r²SCAN+rVV10 single point (17 atoms, 48 k-points): 19 s on 4 vCPUs (AMD EPYC).", "r²SCAN+rVV10 single point with band energies (51 atoms, 16 k-points, bands at 38 k-points, cell with vacuum): 74 s on 16 vCPUs (Intel Xeon).", "r²SCAN+rVV10 single point with band energies, 2 runs (17 atoms, bands at 1 k-point): 17 s (30 k-points) and 19 s (32 k-points) on 4 vCPUs.", "HSE06 single point with band energies (17 atoms, 30 k-points, bands at 1 k-point): 42 s on 16 vCPUs (AMD EPYC).", "HSE06 single point (34 atoms, 9 k-points, cell with vacuum): 87 s on 16 vCPUs (AMD EPYC).", "Together these used 6.2 vCPU-hours."]}}